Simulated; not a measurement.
{"formula": "Sr2CdI6", "space_group": "P-31m", "property": "band gap", "method": {"name": "HSE06, without phonons or spin–orbit coupling, but for the values that name the coupling", "program": "dft", "known_error": "In our tests on 31 oxides and halides of Zn, Cd, Ga, In, Ge, Sn or Sb, HSE06's gap was nearly always narrower than the measured one, by 0.55 eV on average."}, "notes": ["The change that spin–orbit coupling makes to the gap is from HSE06 made self-consistent with it."], "structure": {"cell": {"a": 7.921, "c": 7.033}, "sites": [["Sr", "2c", "1/3", "2/3", 0], ["Cd", "1a", 0, 0, 0], ["I", "6k", 0.3097, 0, 0.2536]], "relaxed_in": "r²SCAN+rVV10", "starting_structure": "a calculated one, made by putting other elements into a structure from the Materials Project or the Crystallography Open Database and relaxing it with the learned potential PET-OMat"}, "values": {"band_gap_eV": 3.41, "gap_type": "direct", "valence_top_at": "Γ", "conduction_bottom_at": "Γ", "least_direct_gap_eV": 3.41, "band_gap_with_spin_orbit_eV": 3.13, "least_direct_gap_with_spin_orbit_eV": 3.13}, "ground_state": {"method": "r²SCAN+rVV10", "program": "dft", "energy_above_hull_meV_per_atom": 31, "band_gap_eV": 2.85, "band_gap_with_spin_orbit_eV": 2.6, "magnetic_order": "none"}, "run_times": {"this_property": ["HSE06 single point with band energies (9 atoms, 36 k-points, bands at 4 k-points): 42 s on 16 vCPUs (Intel Xeon).", "HSE06 single point (9 atoms, 12 k-points): 15 s on 16 vCPUs (Intel Xeon).", "HSE06+SOC single point (9 atoms, 12 k-points): 98 s on 16 vCPUs (Intel Xeon).", "Together these used 41 vCPU-minutes."]}}